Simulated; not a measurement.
{"formula": "La3AgSnS7", "space_group": "P6_3", "property": "surface energy and band edges", "of": {"face": "(1 0 -1 1)", "terminations": ["S (out of LaS), with S at 0.84 Å, La (out of LaS) at 1.44 Å and Sn at 1.96 Å beneath it as cut", "S (out of LaS), with S at 0.33 Å, Ag at 1.03 Å, La (out of LaS) at 1.36 Å and La at 1.85 Å beneath it as cut"]}, "method": {"name": "r²SCAN on a slab", "program": "dft"}, "notes": ["The cut isn't flat, but goes round some atoms.", "The cut breaks 14.9 La–S (2.94 to 3.30 Å) bonds per nm², besides 0.9 Ag–Ag (3.02 Å) and 0.9 Ag–La (3.32 Å) contacts, for the two new faces together.", "The slab's two sides differ, so its energy and stress are their means, and any pair of numbers is in the order of the terminations.", "The slab is bare and stoichiometric. A learned potential (PET-OMat) chose its cut.", "The values leave out spin–orbit coupling.", "The remaining notes are on the crystal's structure and ground state.", "r²SCAN puts Cu's and Ag's filled d levels too high, so such a compound's gap is typically 0.6 to 1.1 eV too narrow, and can close."], "caution": "Some of these results are doubtful; see the notes after them.", "structure": {"cell": {"a": 10.486, "c": 6.049}, "sites": [["Ag", "2a", 0, 0, 0], ["La", "6c", 0.1311, 0.359, 0.0654], ["Sn", "2b", "1/3", "2/3", 0.6435], ["S", "2b", "1/3", "2/3", 0.2541], ["S", "6c", 0.0953, 0.5788, 0.8108], ["S", "6c", 0.1003, 0.2664, 0.5392]], "relaxed_in": "r²SCAN", "starting_structure": "a calculated one from the Materials Project", "slab": {"atoms": 96, "thickness_A": 20.1, "surface_cell": {"a": 10.49, "b": 12.11, "gamma": 64.3}}}, "values": {"mean_surface_energy_J_per_m2": null, "ionisation_energy_eV": null, "electron_affinity_eV": null}, "ground_state": {"method": "r²SCAN", "program": "dft", "energy_above_hull_meV_per_atom": 0, "magnetic_order": "none"}, "notes_on_the_results": {"notes": ["As cut, the slab has an electric field inside, from a polar cut or from charge that passes between its sides, and it wasn't relaxed. Another termination of this face needn't have one. Such a field tilts a slab's levels, and makes its energy depend on its thickness. So its figures are unreliable, and none is given as a value."], "on_the_method": {"known_error": "None applies, since it gives no value."}}, "run_times": {"this_property": ["The learned potential PET-OMat, first guess at the structure, which DFT may not use (24 atoms): 8 s on 4 vCPUs (Intel Xeon).", "The learned potential PET-OMat, screening and relaxations of candidate slabs, 4 runs (at most 128 atoms): from 1.9 min (1 face) to 10 min (13 faces) on 16 vCPUs (AMD EPYC), summing to 17 min.", "r²SCAN relaxation in a fixed cell, 11 runs (cell with vacuum): from 17 s (48 atoms, 4 k-points, 6 steps) to 2.0 min (72 atoms, 3 k-points, 6 steps) on 16 vCPUs, summing to 9.9 min.", "r²SCAN single point, 24 runs: from 8 s (48 atoms, 4 k-points, cell with vacuum) to 6.3 min (96 atoms, 30 k-points, cell with vacuum) on 16 vCPUs, summing to 40 min.", "r²SCAN single point, 7 runs: from 28 s (24 atoms, 16 k-points) to 66 s (48 atoms, 2 k-points, cell with vacuum) on 4 vCPUs (Intel Xeon), summing to 6.3 min.", "r²SCAN single point (144 atoms, 18 k-points, cell with vacuum): 6.3 min on 32 vCPUs (Intel Xeon).", "r²SCAN single point with band energies, 5 runs (72 atoms, cell with vacuum): from 70 s to 5.2 min (both of those: 8 k-points, bands at 10 k-points) on 16 vCPUs, summing to 18 min.", "r²SCAN single point with band energies, 2 runs (24 atoms, bands at 1 k-point): 41 s (16 k-points) and 52 s (36 k-points) on 4 vCPUs (Intel Xeon).", "HSE06 single point with band energies (24 atoms, 36 k-points, bands at 5 k-points): 58 s on 32 vCPUs (AMD EPYC).", "HSE06 single point, 5 runs (48 atoms, cell with vacuum): from 87 s (2 k-points) to 2.9 min (4 k-points) on 16 vCPUs (Intel Xeon), summing to 11 min.", "Together these used 30 vCPU-hours.", "These runs were for 8 cuts of its faces together."]}}